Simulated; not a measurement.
{"formula": "MgCd7Te8", "space_group": "F-43m", "property": "core-level binding energy in X-ray photoemission", "of": {"line": "Cd 3d5/2"}, "method": {"name": "HSE06 without the valence electrons' spin–orbit coupling, with a core electron taken out of one atom in a supercell of 64 atoms, and the valence electrons relaxed (ΔSCF)", "program": "dft", "known_error": "In our tests without moments, this calculation in HSE06 put 15 measured lines of elements past Ti too low by 0.4 to 2.8 eV, so only differences between one element's crystals should be set against measurements."}, "notes": ["The hole leaves the supercell charged. The DFT code adds 0.22 eV for its periodic images, with the electrons' permittivity of 7.1 that it gives in r²SCAN.", "Counted from the valence band's top, an energy tells as much of that top as of the atom's charge, and a spectrum that is counted from the Fermi level would lie higher.", "If the valence band's top is mainly of the p states of Te, spin–orbit coupling would raise it, and the energy with it, by tenths of an eV.", "The sites of Cd are numbered as the structure lists them, and a value without a site is the mean over its atoms.", "The energies are the calculation's own, with no measured line to set their scale. In the supercell, the DFT code's search for a lower state of the electrons was off. Satellites, vibrations and surfaces are left out.", "The remaining notes are on the crystal's structure and ground state.", "The gap in r²SCAN+rVV10 is typically 20 to 30% too narrow, by our tests.", "With spin–orbit coupling a gap in r²SCAN+rVV10 is usually too narrow, so it needn't be nearer the real one than the gap without."], "caution": "The crystal's structure or ground state is in some doubt; see the notes after the results.", "values": {"binding_energy_from_the_valence_band_top_eV": 402.07, "binding_energy_from_the_valence_band_top_by_site_eV": {"Cd1": 402.04, "Cd2": 402.08}, "counted_from": "the valence band's top"}, "structure": {"cell": {"a": 13.013}, "sites": [["Mg", "4a", 0, 0, 0], ["Cd", "4b", 0.5, 0.5, 0.5], ["Cd", "24g", 0.0007, 0.25, 0.25], ["Te", "16e", 0.1236, 0.1236, 0.1236], ["Te", "16e", 0.625, 0.625, 0.625]], "relaxed_in": "r²SCAN+rVV10", "starting_structure": "an ordered model of a disordered alloy, made by putting other elements into a structure from the Materials Project or the Crystallography Open Database and relaxing it with the learned potential PET-OMat"}, "ground_state": {"method": "r²SCAN+rVV10", "program": "dft", "energy_above_hull_meV_per_atom": 1, "magnetic_order": "none"}, "notes_on_the_results": {"notes": ["The same calculation in plain r²SCAN gives a mean of 404.58 eV. Part of that difference is the core's own, and alike in all of the element's crystals.", "The remaining notes are on the crystal's structure and ground state.", "The ground state's band edges weren't searched for again with spin–orbit coupling, so its gap with that may be too wide."]}, "run_times": {"this_property": ["HSE06 single point (16 atoms, 16 k-points): 29 s on 16 vCPUs (AMD EPYC).", "r²SCAN DFPT permittivity and Born charges with their ground state (16 atoms, 4×4×4 k-mesh, further k-points of its own for the field's response): 46 s on 16 vCPUs (AMD EPYC).", "pydefect, image-charge correction: 2 s on 4 vCPUs (AMD EPYC).", "HSE06 ΔSCF core-level binding energy from a ground state and a spin-polarised core-hole run, 2 runs (64 atoms, 4 k-points): 34 to 97 min each on 32 vCPUs (Intel Xeon).", "r²SCAN+rVV10 single point (16 atoms, 16 k-points): 14 s on 4 vCPUs (AMD EPYC).", "r²SCAN single point (16 atoms, 16 k-points): 9 s on 4 vCPUs (AMD EPYC).", "r²SCAN ΔSCF core-level binding energy from a ground state and a spin-polarised core-hole run, 2 runs (64 atoms, 4 k-points): 2.3 to 3.4 min each on 16 vCPUs (AMD EPYC).", "Together these used 72 vCPU-hours."]}}